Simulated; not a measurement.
{"formula": "ErPtIn", "space_group": "P-62m", "property": "orbital make-up of the electronic states", "method": {"name": "r²SCAN, with Löwdin's projections of the states", "program": "our DFT code", "known_error": "In our tests on 61 crystals, our DFT code and VASP agreed within 0.05 eV on a centre and 1 point on a share nine times in ten, but another choice of orbitals often changes a share by 10 to 60% of itself, and typically moves a centre by 0.1 eV, or by 0.3 for an early metal's d and 0.7 for a metal's p."}, "notes": ["Our DFT code projects the states on free atoms' orbitals, made orthogonal by Löwdin's method, and our own script averages over energy, so counts and shares are approximate.", "A shell's centre is the mean energy of the middle 80% of its filled states, over all its element's atoms, and its marks are the means around their 10% and 90% points. Its count includes its share of the bonds, so a formally empty shell has one too.", "Energies are from the Fermi level, and states are counted down to −12 eV, or −17 for Er 5d, In 5s and In 5p. A shell may have gaps between its marks, so its centre is a mean and needn't be a level. Weight in a distant band can pull a mark far out, and the centre too.", "Densities of states are of both spins, and are converged to about 5%, except beside narrow peaks and in dips. Those at the Fermi level are averaged over about 0.1 eV, so beside a steep edge they take in its tail.", "The rest of the states lies in shells that aren't named, such as most elements' outer s, or in no orbital, as between the atoms. Most metals' empty p shells aren't projected on, so their neighbours' counts and shares take in part of that weight.", "The d shell of Er is wide enough to take in part of the neighbours' states, so its weight in the filled states and at the Fermi level can be too high.", "These states are calculated without spin–orbit coupling, which would split In 5p and Pt 5d.", "The remaining notes are on the crystal's structure and ground state.", "Er is calculated as trivalent, with its 4f electrons held in the core, so their moment and levels are left out. Its PAW file is pslibrary's, regenerated with an added f projector that was set by agreement with VASP.", "The ground state's values with spin–orbit coupling are our DFT code's without it, plus the changes that VASP finds in r²SCAN, since our DFT code can't add it with our PAW files that hold 4f electrons in the core."], "caution": "The crystal's structure or ground state is in some doubt; see the notes after the results.", "values": {"filled_shells": {"Er 5d": {"electrons_per_atom": 2.1, "centre_eV": -2.69, "lower_mark_eV": -5.9, "upper_mark_eV": -0.2}, "Pt 5d": {"electrons_per_atom": 9.0, "centre_eV": -3.45, "lower_mark_eV": -4.5, "upper_mark_eV": -2.3}, "In 5s": {"electrons_per_atom": 1.1, "centre_eV": -6.06, "lower_mark_eV": -8.3, "upper_mark_eV": -1.8}, "In 5p": {"electrons_per_atom": 2.2, "centre_eV": -2.85, "lower_mark_eV": -6.2, "upper_mark_eV": -0.3}}, "states_at_the_fermi_level_per_eV_per_atom": 0.76, "mean_states_per_eV_per_atom_in_ranges_from_the_fermi_level": {"−1.5 to 0 eV": 0.49, "−0.3 to 0 eV": 0.66, "0 to 0.3 eV": 0.53, "0 to 1.5 eV": 0.33}, "shares_at_the_fermi_level_percent": {"Er 5d": 43, "In 5p": 35, "Pt 5d": 11, "In 5s": 1, "the rest": 10}, "states_at_the_fermi_level_per_eV_per_atom_of_its_element": {"Er 5d": 0.98, "Pt 5d": 0.24, "In 5s": 0.025, "In 5p": 0.79}}, "structure": {"cell": {"a": 7.597, "c": 3.804}, "sites": [["Er", "3f", 0.4054, 0, 0], ["Pt", "1a", 0, 0, 0], ["Pt", "2d", "1/3", "2/3", 0.5], ["In", "3g", 0.7382, 0, 0.5]], "relaxed_in": "r²SCAN", "starting_structure": "a measured one from the Crystallography Open Database"}, "ground_state": {"method": "r²SCAN", "program": "our DFT code", "energy_above_hull_meV_per_atom": 0, "magnetic_order_without_4f_moments": "none"}, "notes_on_the_results": {"notes": ["Within 1.5 eV of the Fermi level the density of states, per eV and atom and averaged over about 0.1 eV, is highest (0.78) at −0.05 eV. It stays above half of that from −0.78 to +0.33 eV. Within 1.5 eV of the Fermi level it is lowest (0.20) at +1.05 eV.", "The remaining notes are on the crystal's structure and ground state.", "Learned potentials relaxed some other structures of this formula and put them higher, and DFT didn't calculate them, so one may still be lower."]}, "run_times": {"this_property": ["Our DFT code, r²SCAN single point with density of states (9 atoms, 324 k-points, 1,700-point k-mesh for the density of states): 37 s on 16 vCPUs (AMD EPYC)."]}}